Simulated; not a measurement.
{"formula": "MgSiP2", "space_group": "Pna2_1", "property": "point defect", "of": {"defect": "interstitial P"}, "method": {"name": "HSE06 supercell at one k-point, with the atoms held where r²SCAN left them after a search in PBEsol, and corrected for its size", "program": "VASP 6.6.1, with our DFT code for the band gap and the permittivities, and pydefect 0.10.1 for the correction"}, "notes": ["Charges from +3 to −3 were calculated, in a supercell of 64 atoms whose images lie 12.2 Å apart. There, at one mean-value k-point, away from Γ, VASP relaxed 23 defect structures with PBEsol, and then, with r²SCAN, the best at each charge that the defect held. A relaxation stops, often at its first step in the second functional, once it is predicted to gain under 4 meV more in the first or 8 meV in the second, and that gain is counted. One that runs out of steps may have up to 50 meV left. The size correction (after Kumagai and Oba) uses a static permittivity of 9.7 to 10.4 by axis.", "VASP then ran HSE06 on six of the defect's structures and on the perfect cell, with the atoms held. Those are the states that were stable in r²SCAN or might become so, and the hybrid hasn't tested any other charge. The valence-band top is the perfect cell's highest level, moved by r²SCAN's step from its k-point to the true top, and the gap of 2.5 eV is HSE06's by our DFT code.", "The search stops at a charge of +3, though the defect has more electrons to lose. So a level may be missing where the Fermi level is low.", "The remaining notes are on the crystal's structure and ground state.", "The gap in r²SCAN is typically 20 to 30% too narrow, by our tests."], "caution": "Some of these results are doubtful; see the notes after them.", "values": {"host_band_gap_eV": 2.54, "stable_charges": [3, 1, 0, -1], "further_charges_may_be_stable": true, "transition_levels": [{"charges": "+3/+1", "above_valence_band_eV": 0.42, "below_conduction_band_eV": 2.12}, {"charges": "+1/0", "above_valence_band_eV": 1.07, "below_conduction_band_eV": 1.48}, {"charges": "0/-1", "above_valence_band_eV": 1.15, "below_conduction_band_eV": 1.39}]}, "structure": {"cell": {"a": 6.574, "b": 8.04, "c": 6.349}, "sites": [["Mg", "4a", 0.0881, 0.1205, 0], ["Si", "4a", 0.0694, 0.626, 0.0038], ["P", "4a", 0.0524, 0.6072, 0.3593], ["P", "4a", 0.1029, 0.1458, 0.3997]], "relaxed_in": "r²SCAN", "starting_structure": "a calculated one from the Alexandria database"}, "ground_state": {"method": "r²SCAN", "program": "our DFT code", "energy_above_hull_meV_per_atom": 0, "magnetic_order": "none"}, "notes_on_the_results": {"notes": ["As the Fermi level rises through the gap, the defect's charge goes from +3 to +1, then 0, then −1. (+3/+1) lies 0.42 eV above the valence-band top and 2.12 eV below the conduction-band bottom. It takes more than one electron at once, but there the charge +2 lies 0.04 eV higher, so near that a negative U isn't shown. (+1/0) lies 1.07 eV above the valence-band top and 1.48 eV below the conduction-band bottom. (0/−1) lies 1.15 eV above the valence-band top and 1.39 eV below the conduction-band bottom.", "Counting from the valence-band top, the study from r²SCAN's energies, in the same gap, has (+3/+2) at 0.41 eV; (+2/+1) at 0.49 eV; (+1/0) at 1.02 eV; (0/−1) at 1.22 eV.", "At a charge of −1, it has 1 P at 2.15 Å and 1 Si at 2.16 Å, and one P atom has moved 0.8 Å away from it. At a charge of 0, with one unpaired electron and 63% of the atoms' spin on two P, it has 1 P at 2.10 Å and 1 Si at 2.19 Å, and one P atom has moved 0.8 Å away from it. At a charge of +1, it has 2 P at 2.19 to 2.24 Å and 2 Mg at 2.49 to 2.60 Å, and one Mg atom has moved 1.3 Å away from it. At a charge of +3, it has 3 P at 2.25 to 2.32 Å, and one Mg atom has moved 2.0 Å away from it.", "Each charge's spin was chosen at a k-point that splits degenerate levels, and in PBEsol unless another came close there, so a higher one may be the true one. Only its likeliest places were calculated, so a lower one may have been missed. At a charge of +3 it has pushed one Mg so far that it may have taken that atom's site, and left that atom as the interstitial. The two may then cost less apart. Only the nearest neighbours are listed, so longer bonds may be left out.", "The charge 0 is stable by only 0.04 eV, which is within this method's error, so it may not be stable at all. HSE06 often makes so wide a gap too narrow, by a few tenths of an eV or, in the widest, by over 2 eV, so levels may lie further from one edge or both than is given, and one just inside the true gap may be missed.", "Another form of this crystal is 2 meV per atom lower, so this one may be unstable to a distortion that this supercell can't hold."], "on_the_method": {"known_error": "This sort of defect wasn't checked systematically, but donors' levels deeper than 0.1 eV were 0.3 eV from measured ones on average, and anion vacancies' 0.5 eV."}}, "run_times": {"this_property": ["Our DFT code, r²SCAN single point (16 atoms, 36 k-points): 12 s on 4 vCPUs (AMD EPYC).", "Our DFT code, HSE06 single point with band energies (16 atoms, 36 k-points, bands at 6 k-points): 2.0 min on 16 vCPUs (AMD EPYC).", "Our DFT code, r²SCAN single point with band energies (16 atoms, 64 k-points, bands at 4 k-points): 15 s on 4 vCPUs (AMD EPYC).", "Our DFT code, r²SCAN DFPT Γ-point phonons, permittivity and Born charges with their ground state (16 atoms, 48 k-points, 180-point k-mesh for the density and further k-points of its own for the field's response): 90 s on 16 vCPUs (AMD EPYC).", "pydefect, finite-size charge corrections, 35 runs: 2 to 3 s each on 4 vCPUs, summing to 72 s.", "Its runs, timed or not, include those on the perfect crystal, and the semilocal search for the defect's structures."]}}